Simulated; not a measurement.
{"formula": "TiPd6Hg", "space_group": "P4/mmm", "property": "optical response and colour of a metal", "method": {"name": "r²SCAN", "program": "dft", "known_error": "In our tests on 21 metals, its reflectance near 633 nm missed the measured one by 4 percentage points in the median, but by 19 to 28 in copper, TiN and AuAl₂, and in an earlier test by 38 in VN."}, "notes": ["The spectrum is that of independent particles, without local fields or spin–orbit coupling. The free electrons' damping isn't calculated, but taken as 0.1 eV. The transitions between bands are smeared by 0.1 eV, and their lifetimes, which would smooth peaks and dips, are left out.", "A reflectance is a flat surface's at normal incidence, and the colour is that of its mirror reflection in daylight. They and ε are means over polarisations. The film is free-standing and has that mean ε, and the sunlight is AM1.5G. The sphere is far smaller than the wavelength, and a value for a range is a mean over photon energy.", "The lowest plasmon is taken as the first energy at which ε₁ rises through zero with an ε₂ under 2, or under 5 if that zero is sharp."], "structure": {"cell": {"a": 3.931, "c": 8.011}, "sites": [["Ti", "1a", 0, 0, 0], ["Pd", "1c", 0.5, 0.5, 0], ["Pd", "1d", 0.5, 0.5, 0.5], ["Pd", "4i", 0, 0.5, 0.2352], ["Hg", "1b", 0, 0, 0.5]], "relaxed_in": "r²SCAN", "starting_structure": "a calculated one from the Alexandria database"}, "values": {"unscreened_plasma_energy_of_free_electrons_eV": 4.28, "least_unscreened_plasma_energy_over_polarisations_eV": 3.14, "polarisation_of_plasmon_and_onset": "across c", "lowest_plasmon_eV": null, "interband_onset_eV": null, "reflectance_percent": {"450 nm": 66, "550 nm": 67, "633 nm": 64, "650 nm": 62}, "permittivity_at_633_nm": {"ε1": 3.6, "ε2": 42}, "interband_ε2": {"0.5 eV": 42, "0.75 eV": 27, "1 eV": 26, "1.25 eV": 30, "1.5 eV": 40, "2 eV": 43, "3 eV": 16, "5 eV": 5.8}, "colour_CIELAB": {"L*": 85, "a*": -1, "b*": 1, "C*": 1}, "sunlight_absorbed_by_an_opaque_piece_percent": 37, "daylight_through_a_10_nm_film_percent": 11, "width_of_hyperbolic_range_eV": 0.0, "absorption_of_a_small_sphere_in_water_um2_per_um3": {"400 to 700 nm": 10, "700 to 1350 nm": 3.5}, "mean_interband_ε2_from_800_to_2500_nm": 31}, "ground_state": {"method": "r²SCAN", "program": "dft", "energy_above_hull_meV_per_atom": 0, "magnetic_order": "none"}, "notes_on_the_results": {"notes": ["The free electrons' plasma energy is 4.28 eV (4.8 across c and 3.1 along c). The plasmon is given for light polarised across c, where the crystal conducts best. That polarisation's ε₁ first rises through zero at 0.95 eV, but with an ε₂ of 22 that is too damped to count as a plasmon. That polarisation has no plasmon up to 24 eV.", "Up to 8 eV, the mean ε₂ of the transitions between bands has a local peak of 43 at 2.0 eV. For light polarised across c, the ε₂ of the transitions between bands is already over 1 at 0.3 eV, the lowest energy that is looked at, so no onset is given.", "The absorption of a small sphere of it in water has no strong, clear peak between 0.5 and 5 eV, but rises to 91 μm² per μm³ by 5 eV. The sphere's plasmon needs ε₁ near −3.5 and a small ε₂.", "From 0.56 eV to 0.95 eV, ε₁ is negative for one polarisation and positive for another. But to count as hyperbolic it has to be larger in size than ε₂ in both, and no such range is 0.05 eV wide. Within that stretch it comes nearest at 0.79 eV, where ε is −16 + 27i across c and 20 + 35i along c."]}, "run_times": {"this_property": ["r²SCAN single point with independent-particle optics (8 atoms, 486 k-points, 144 bands, k·p interpolation between the k-points): 3.3 min on 4 vCPUs (Intel Xeon)."]}}